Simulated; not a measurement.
{"formula": "CrO(PO4)", "space_group": "P-1", "property": "band gap and magnetic moments under pressure", "method": {"name": "r²SCAN+U (U = 1 eV on Cr), from cells of slightly less and more volume with the shape and atoms relaxed, at 0 K", "program": "dft", "known_error": "In our tests of r²SCAN on nine mostly stiff crystals without moments, the gap's dE/d ln V was on average 1.0 eV from the measured one and its dE/dP 7 meV per GPa, though a soft crystal's error per GPa can be many times that, and those tests say nothing of a magnet's slopes."}, "notes": ["The remaining notes are on the crystal's structure and ground state.", "In our tests on oxides, the gap in r²SCAN with a U missed measured ones by 0.5 eV on average, and was about as often too wide as too narrow.", "r²SCAN+U can choose the wrong magnetic order, or give one to a crystal that really has none."], "caution": "Some of these results are doubtful; see the notes after them.", "structure": {"cell": {"a": 6.898, "b": 7.202, "c": 7.195, "alpha": 86.93, "beta": 67.88, "gamma": 90.01}, "sites": [["Cr", "2i", 0.1893, 0.2799, 0.0438], ["Cr", "2i", 0.3021, 0.7838, 0.4415], ["P", "2i", 0.0394, 0.0901, 0.732], ["P", "2i", 0.4682, 0.4089, 0.264], ["O", "2i", -0.0054, 0.3621, 0.2009], ["O", "2i", 0.0428, 0.8196, 0.4213], ["O", "2i", 0.1169, 0.2502, 0.8213], ["O", "2i", 0.1371, 0.0248, 0.1043], ["O", "2i", 0.2276, 0.9674, 0.6299], ["O", "2i", 0.2896, 0.545, 0.3593], ["O", "2i", 0.3441, 0.4913, 0.8987], ["O", "2i", 0.3785, 0.2577, 0.172], ["O", "2i", 0.4596, 0.8806, 0.2482], ["O", "2i", 0.4692, 0.6897, 0.5755]], "relaxed_in": "r²SCAN+U (U = 1 eV on Cr)", "starting_structure": "a calculated one from the Alexandria database"}, "values": {"gap_slope_with_pressure_meV_per_GPa": null, "gap_slope_with_log_volume_eV": null, "least_direct_gap_slope_with_log_volume_eV": 0.83, "log_moment_slope_with_log_volume": 0.08, "hydrostatic_bulk_modulus_GPa": 39.2}, "ground_state": {"method": "r²SCAN+U", "program": "dft", "energy_above_hull_meV_per_atom": 35, "band_gap_eV": 1.89, "magnetic_order": "antiferromagnetic"}, "notes_on_the_results": {"notes": ["With 2% less and more volume (steps of 0.02 in ln V), and the shape and atoms relaxed, in the same magnetic order, the pressure changes by +0.88 and −0.69 GPa, which is a bulk modulus of 39.2 GPa. Each 1% of volume changes a by 0.26%, b by 0.08% and c by 0.38%, and the angles too.", "The r²SCAN+U gap changes by −23 meV when squeezed and by +13 meV when stretched. Those make no single slope, as the bottom of the conduction bands moves to another k-point when stretched. The squeezed side alone gives a dE/d ln V of 1.15 eV and the stretched side 0.67, and neither counts as a result.", "The least direct gap changes by −18 meV when squeezed and by +15 meV when stretched, so its dE/d ln V is 0.83 eV and its dE/dP is −21.2 meV per GPa.", "The integral of the spin density's size, which is 0.22 μB per atom, changes by −0.17% when squeezed and by +0.15% when stretched, so d ln m/d ln V is 0.08.", "A slope of under 1 eV in the volume is within the method's error, so even its sign is unsure.", "The remaining notes are on the crystal's structure and ground state.", "Another structure of this formula, one from the Materials Project in space group P4/n, lies 8 meV per atom below the crystal."]}, "run_times": {"this_property": ["r²SCAN+U relaxation in a fixed cell, 11 runs (56 atoms, 72 k-points, spin-polarised): from 99 s (5 steps) to 3.4 min (6 steps) on 16 vCPUs (AMD EPYC), summing to 28 min.", "r²SCAN+U single point with band energies, 3 runs (56 atoms, 72 k-points, bands at 66 k-points, spin-polarised): 76 s to 2.4 min each on 16 vCPUs (AMD EPYC), summing to 5.6 min.", "Together these used 9.0 vCPU-hours."]}}